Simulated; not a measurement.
{"formula": "HfVB2", "space_group": "Amm2", "property": "relaxed structure and formation energy", "method": {"name": "r²SCAN", "program": "dft", "known_error": "On magnetic metals in our tests, it missed measured formation enthalpies by 0.08 eV per atom and volumes by 2% on average. Its competing phases and elements may have used any of our builds. Put on one zero, their energies agreed within 0.13 meV per atom in nine of ten, but about one magnetic run in fifty ended in another state."}, "notes": ["A learned potential took the relaxation's first steps, and DFT finished it. No distortion of lower symmetry was looked for, except any that an order of spins or orbitals brings, so the crystal may be unstable against one.", "The values with spin–orbit coupling rest on a further run, with no atom moved and the spins started along c. All the others leave it out.", "The hull is built from a list of measured and predicted phases of these elements, in the same method. Most of those were relaxed by a learned potential and then loosely by DFT, which in a few left the potential's cell as it was.", "In our tests the cohesive energies of 22 transition metals missed by 0.4 eV per atom on average, and a compound carries its elements' errors in proportion.", "The states at the Fermi level are averaged over about 0.1 eV.", "A label such as B1 counts that element's sites, in the structure's order.", "The formation energy is relative to hcp Hf, bcc V and α-rhombohedral B.", "Our list of phases has no other structure of this formula, so none was compared."], "caution": "Some of these results are doubtful; see the notes after them.", "structure": {"cell": {"a": 3.079, "b": 3.251, "c": 8.787}, "sites": [["Hf", "2a", 0, 0, 0], ["V", "2b", 0.5, 0, 0.2882], ["B", "2a", 0, 0, 0.714], ["B", "2b", 0.5, 0, 0.6083]], "relaxed_in": "r²SCAN", "before_relaxation": {"source": "a guess, made by putting other elements into a structure that a learned potential had relaxed, and scaling its cell", "space_group": "Amm2", "cell": {"a": 3.118, "b": 3.24, "c": 8.588}, "sites": [["Hf", "2a", 0, 0, 0], ["V", "2b", 0.5, 0, 0.2916], ["B", "2a", 0, 0, 0.7107], ["B", "2b", 0.5, 0, 0.5936]]}}, "values": {"formation_energy_eV_per_atom": -0.772, "energy_above_hull_meV_per_atom": 94, "cohesive_energy_eV_per_atom": 6.63, "band_gap_eV": 0.0, "states_at_fermi_level_per_eV_per_atom": 0.36, "unenhanced_sommerfeld_coefficient_mJ_per_K2_per_mol_of_atoms": 0.85, "density_g_per_cm3": 9.48, "volume_Å3_per_atom": 11.0, "magnetic_order": "antiferromagnetic", "kind_of_order_is_decided_in_this_method": true, "net_moment_μB_per_formula_unit": 0.0, "formation_energy_with_spin_orbit_eV_per_atom": -0.775, "band_gap_with_spin_orbit_eV": 0.0, "states_at_fermi_level_with_spin_orbit_per_eV_per_atom": 0.36, "dimensions_of_bonding": 3, "is_polar": true, "nearest_neighbours_Å": {"B–B": 1.8, "V–B": 2.27, "Hf–B": 2.43}, "neighbours": {"Hf": "7 B (4 at 2.43, 2 at 2.49 and 1 at 2.51 Å), 6 V (4 at 2.91 and 2 at 2.96 Å) and 4 Hf (2 at 3.08 and 2 at 3.25 Å)", "V": "7 B (2 at 2.27, 4 at 2.33 and 1 at 2.81 Å), 6 Hf (4 at 2.91 and 2 at 2.96 Å) and 4 V (2 at 3.08 and 2 at 3.25 Å)", "B1": "2 B at 1.80 Å (118° apart), 4 V at 2.33 Å and 3 Hf (2 at 2.49 and 1 at 2.51 Å)", "B2": "2 B at 1.80 Å (118° apart), 3 V (2 at 2.27 and 1 at 2.81 Å) and 4 Hf at 2.43 Å"}, "lowest_mixture_of_other_formulas": [{"formula": "HfB2", "space_group": "P6/mmm", "share_of_atoms": 0.5, "formation_energy_eV_per_atom": -1.07, "structure_is_from": "the Materials Project"}, {"formula": "V3B2", "space_group": "P4/mbm", "share_of_atoms": 0.417, "formation_energy_eV_per_atom": -0.796, "structure_is_from": "the Materials Project"}, {"formula": "Hf", "share_of_atoms": 0.083}], "energy_above_that_mixture_meV_per_atom": 94}, "notes_on_the_results": {"notes": ["Only some starts reach its moments, and DFT often gives such a metal moments that the real one lacks, so this one's may not be real."]}, "run_times": {"relaxation_and_ground_state": ["The learned potential PET-OMat, first guess at the structure, which DFT may not use (4 atoms): 12 s on 4 vCPUs (AMD EPYC).", "r²SCAN single point, 12 runs: from 7 s (4 atoms, 200 k-points, spin-polarised) to 27 s (8 atoms, 384 k-points, spin-polarised, light settings) on 4 vCPUs (AMD EPYC), summing to 2.7 min.", "r²SCAN single point (8 atoms, 2,880 k-points, spin-polarised): 53 s on 16 vCPUs (AMD EPYC).", "r²SCAN relaxation, 2 runs (4 atoms, 864 k-points): 14 s (5 steps) and 19 s (6 steps) on 4 vCPUs (AMD EPYC).", "r²SCAN relaxation, 3 runs: from 21 s (4 atoms, 4,800 k-points, 7 steps) to 1.8 min (8 atoms, 2,880 k-points, spin-polarised, 5 steps) on 16 vCPUs (AMD EPYC), summing to 2.5 min.", "r²SCAN single point with band energies (8 atoms, 2,880 k-points, bands at 632 k-points, spin-polarised): 74 s on 16 vCPUs (AMD EPYC).", "r²SCAN single point with density of states (8 atoms, 245 k-points, 1,960-point k-mesh for the density of states, spin-polarised): 20 s on 16 vCPUs (AMD EPYC).", "r²SCAN+SOC single point with density of states (8 atoms, 245 k-points, 1,960-point k-mesh for the density of states): 41 s on 16 vCPUs (AMD EPYC).", "Together these used 1.7 vCPU-hours."]}}